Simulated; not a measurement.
{"material": "amorphous Mg₀.₉Sm₀.₁O₁.₀₅ on Si₃Ge", "family": "amorphous insulators on silicon, germanium and other cubic channels", "design": {"channel": "Si3Ge", "host": "Mg", "guest": "Sm", "share": 0.1, "nitrogen": 0}, "what": "band alignment of amorphous Mg₀.₉Sm₀.₁O₁.₀₅ and Si₃Ge(001), as the mean of 10 stacks", "method": "A stack is periodic, with two abrupt interfaces on Si₃Ge(001), and has no native oxide, interlayer or hydrogen. No fixed charge is added. The insulator has just enough extra anions to take the electrons of the faces' cut bonds. The channel is an unstrained, ordered cell of eight atoms, and not a random alloy. The insulator was melted and quenched between the faces by the learned potential PET-MAD, with every mass set to 25 u, under restraints that keep the channel whole, its back bonds free of anions, the anions apart and the film unpolarised. Then r²SCAN relaxed it for up to about eight steps at one k-point, with the channel's inner planes held, and lined up the two sides by the potentials at their atoms. The insulator's edges are medians over 4 cells of the glass alone, which PET-MAD quenched and r²SCAN relaxed. They are from PBE0 with 1/ε∞ of exact exchange, in one snapshot of PET-MAD's zero-point and 300 K vibrations. The channel's edges are HSE06's at r²SCAN's lattice, with the valence edge raised as spin–orbit coupling raises r²SCAN's. The code is our DFT code, but for the channel's lattice and spin–orbit shift and the glass's ε∞, which are VASP's. VASP is version 6.6.1, in our patched build r9 for the channel, and its unpatched build for the permittivity. Stacks and cells of the glass are tested by their structures, with limits of our own, and those that fail are left out of the means. A stack fails if no chain of bonds leads through its insulator, if it holds a molecule of N₂, or if it partly crystallised. A cell of the glass fails for either of the last two reasons, and also counts as partly crystallised if neighbouring cations' bond-order vectors q₆ overlap by over 0.5 on average. One with a bond between two anions is also run in r²SCAN on 2×2×2 k-points, and fails unless it has a gap of at least 0.5 eV there. Any that fail several tests are counted under only one. The method's own check against measurements was made without these tests. The optical permittivity is from r²SCAN in VASP.", "check_against_measurements": {"summary": "This method failed its check, against internal photoemission from one group on 12 channels and photoemission from seven groups on silicon. Between channels, a change in the insulator's conduction edge over the channel's valence edge was 0.68 eV off (root mean square), where 0.5 was allowed and predicting no change gives 0.70. A change of insulator was 0.69 eV off for electrons, against 0.64, and 0.87 for holes, against 0.92. Without silica, both were about twice as far off as predicting no change. Against internal photoemission, the conduction edges of insulators other than silica lay 0.5 eV too low on silicon, on average, and 0.5 eV too high on germanium. Barriers for holes were 0.7 eV too high on average, and Al₂O₃'s and HfO₂'s on silicon 0.9 to 2.3 eV too high. Nine of the alloy channels weren't compared, SiGe among them. The channel's gap, which the barrier for electrons subtracts, is unchecked, as are the density, the permittivity and the bonds.", "properties": {}}, "known_limit": "Where our DFT code holds a lanthanide's 4f shell in the core, it uses pslibrary's PAW files with an added f projector. That projector was set by agreement with VASP, so a repeat in VASP isn't wholly independent.", "caveats": ["The potential feels no long-range field, and it sets where the ions near the interface end up, and so the interface's dipole. Melting eight pairs again in r²SCAN moved their mean barriers by up to 0.7 eV, and the standard errors leave that out.", "A stack has a gap if r²SCAN gives it over 0.3 eV at its one k-point. The others are averaged in, and the mean is unsound if they are the majority.", "The learned potential treated Sm as Y. DFT has Sm with its 4f shell in the core, so the edges leave out any 4f levels.", "By our own rule, a cell is partly crystallised if its cations' strongest Bragg peak is over half a perfect crystal's. Glassy ones have 0.15 to 0.4 of it, and some lie between.", "The hybrid's gaps of these glasses can miss those of real films by about 2 eV either way. Silica's is 9.9 eV against a measured 8.9 (Afanas'ev and Stesmans, 2000)."], "against_photoemission": "This very pair wasn't compared. In the check's MgO on Si, the insulator's conduction edge over the channel's valence edge is 0.80 eV below one group's measured value, and the barrier for holes is 0.31 eV above what follows from that group's gap of the insulator. This design may miss by another amount.", "percent_of_stacks_with_a_gap": 100.0, "channel_gap_ev": 0.915, "values": {"electron_barrier_ev": 1.607, "hole_barrier_ev": 3.041, "insulator_gap_ev": 5.563, "density_g_cm3": 3.584, "optical_permittivity": 3.064}, "standard_errors_of_sampling": {"electron_barrier_ev": 0.124, "hole_barrier_ev": 0.093, "insulator_gap_ev": 0.076, "density_g_cm3": 0.035, "optical_permittivity": 0.02}, "standard_deviation_between_stacks_ev": 0.293, "with_the_glass_edges_from": {"r2scan": {"electron_barrier_ev": 1.013, "hole_barrier_ev": 1.468}, "hse06": {"electron_barrier_ev": 1.151, "hole_barrier_ev": 2.26}, "dielectric_dependent_pbe0_at_rest": {"electron_barrier_ev": 1.684, "hole_barrier_ev": 3.149}}, "tests_of_the_structures": {"stacks": {"calculated": 10, "passed": 10}, "cells_of_the_glass": {"calculated": 6, "passed": 4, "partly_crystallised": 2}}, "definitions": "The barrier for holes is the channel's valence edge less the insulator's, and that for electrons is the insulator's conduction edge less the channel's. By our own rule, the glass's valence edge passes over one filled level for every 20 anions, which in oxides usually puts it 0.2 to 0.7 eV under the highest, and with nitrogen can put it further. Its conduction edge passes over up to as many empty levels that are spread over fewer than ten atoms.", "run_times": ["r²SCAN and HSE06 on the channel's crystal in our DFT code (8 atoms): 120 s on 16 vCPUs (Intel Xeon).", "melt, quench and vibrations of the glass with PET-MAD, 6 runs (125 atoms): 2,139 to 2,365 s each on 4 vCPUs (AMD EPYC).", "r²SCAN relaxation of the glass in our DFT code, 6 runs (125 atoms): 99 to 243 s each on 16 vCPUs (AMD EPYC).", "levels of the glass in our DFT code, once with HSE06 and twice with dielectric-dependent PBE0, 6 runs (125 atoms): 297 to 491 s each on 16 vCPUs (AMD EPYC, Intel Xeon).", "melt and quench of the insulator on the channel with PET-MAD, 10 runs (237 atoms): 718 to 1,491 s each on 16 vCPUs (AMD EPYC, Intel Xeon).", "r²SCAN relaxation of the stack in our DFT code, 10 runs (237 atoms): 140 to 295 s each on 16 vCPUs (AMD EPYC)."]}